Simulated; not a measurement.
{"formula": "BaCaO2", "space_group": "Pnma", "property": "point defect", "of": {"defect": "La on Ca's site"}, "method": {"name": "HSE06 supercell at one k-point, with the atoms held where r²SCAN left them after a search in PBEsol, and corrected for its size", "program": "VASP 6.6.1, with our DFT code for the band gap and the permittivities, and pydefect 0.10.1 for the correction"}, "notes": ["Charges from +1 to −1 were calculated, in a supercell of 64 atoms whose images lie 9.7 Å apart. There, at one mean-value k-point, away from Γ, VASP relaxed ten defect structures with PBEsol, and then, with r²SCAN, the best at each charge that the defect held. A relaxation stops, often at its first step in the second functional, once it is predicted to gain under 4 meV more in the first or 8 meV in the second, and that gain is counted. One that runs out of steps may have up to 50 meV left. The size correction (after Kumagai and Oba) uses a static permittivity of 15.0 to 18.8 by axis.", "VASP then ran HSE06 on four of the defect's structures and on the perfect cell, with the atoms held. Those are the states that were stable in r²SCAN or might become so, with any other spin that lay lowest in PBEsol but that neither of the two could hold, and the hybrid hasn't tested any other charge. The valence-band top is the perfect cell's highest level, moved by r²SCAN's step from its k-point to the true top, and the gap of 4.3 eV is HSE06's by our DFT code.", "Only the nearest neighbours are listed, so longer bonds may be left out.", "The remaining notes are on the crystal's structure and ground state.", "The gap in r²SCAN is typically 20 to 30% too narrow, by our tests."], "caution": "Some of these results are doubtful; see the notes after them.", "values": {"host_band_gap_eV": 4.27, "stable_charges": null, "transition_levels": [{"charges": "+1/0", "above_valence_band_eV": null, "below_conduction_band_eV": null}]}, "structure": {"cell": {"a": 6.256, "b": 3.713, "c": 12.127}, "sites": [["Ba", "4c", 0.0896, 0.25, 0.1421], ["Ca", "4c", 0.413, 0.25, 0.8926], ["O", "4c", 0.1561, 0.25, 0.752], ["O", "4c", 0.2158, 0.25, 0.4817]], "relaxed_in": "r²SCAN", "starting_structure": "a calculated one from the Materials Project"}, "ground_state": {"method": "r²SCAN", "program": "our DFT code", "energy_above_hull_meV_per_atom": 59, "magnetic_order": "none"}, "notes_on_the_results": {"notes": ["The study in r²SCAN has these doubts. At a charge of 0 the electron settles on La, whose empty 4f levels r²SCAN puts too low, so that charge's energy and levels aren't settled. The hybrid ran only on its structures, so a level beside a charge of 0 isn't settled here either.", "As the Fermi level rises through the gap, the defect's charge seems to go from +1 to 0. (+1/0) isn't settled: at a charge of 0, the study in r²SCAN, with self-interaction taken out, traps its electron, and the hybrid binds it less than that study does, and by under 0.6 eV if at all, on a structure from that study. It isn't known whether the defect can turn negative.", "Counting from the valence-band top, the study from r²SCAN's energies, in the same gap, has (+1/0) at 3.87 eV. That study's energy at a charge of 0 isn't plain r²SCAN's, whose self-interaction tends to spread a carrier. The trapped electron's energy is taken from its orbital, as calculated in the same structure without that carrier. Not all of that study's levels are settled.", "At a charge of +1, it has 5 O at 2.32 to 2.45 Å, where Ca had 5 O at 2.29 to 2.43 Å.", "With self-interaction taken out, the study in r²SCAN traps an electron 0.39 eV from the conduction-band bottom, at a charge of 0. Methods can differ by half an eV or more on such a carrier, even on one structure.", "Where La has a partly filled d or f shell, its levels are less sure, since its structures and spins come from semilocal functionals, and a hybrid too can misplace such a shell. At a charge of −1 the extra electrons spread widely from each of the search's usual starting structures that settled in PBEsol, whose conduction band lies too low. So four distorted starting structures were relaxed again at a k-point where that band lies 0.46 eV higher. None gave a settled structure with those electrons localised in the gap. A DX centre isn't ruled out.", "These further numbers aren't settled. A state at a charge of 0 isn't counted, since a carrier is bound less than in r²SCAN with its self-interaction taken out. If it is counted, then by HSE06's own states, at +1, 0 and −1, (+1/0) lies 0.20 eV below the conduction-band bottom.", "No starting structure put a second electron into the first one's distortion, so a state with two may lie lower than any here, which would deepen its level or add one.", "HSE06 often makes so wide a gap too narrow, by a few tenths of an eV or, in the widest, by over 2 eV, so levels may lie further from one edge or both than is given, and one just inside the true gap may be missed."], "on_the_method": {"known_error": "Twenty donors' levels were 0.13 eV from measured ones on average, but the eight deeper than 0.1 eV were 0.3 off and the worst 1.2."}}, "run_times": {"this_property": ["Our DFT code, r²SCAN single point (16 atoms, 30 k-points): 11 s on 4 vCPUs (AMD EPYC).", "Our DFT code, HSE06 single point with band energies (16 atoms, 30 k-points, bands at 1 k-point): 40 s on 16 vCPUs (AMD EPYC).", "Our DFT code, r²SCAN single point with band energies (16 atoms, 64 k-points, bands at 4 k-points): 14 s on 4 vCPUs (AMD EPYC).", "Our DFT code, r²SCAN DFPT Γ-point phonons, permittivity and Born charges with their ground state (16 atoms, 30 k-points, further k-points of its own for the field's response): 34 s on 16 vCPUs (AMD EPYC).", "pydefect, finite-size charge corrections, 20 runs: 2 to 6 s each on 4 vCPUs, summing to 61 s.", "Its runs, timed or not, include those on the perfect crystal, and the semilocal search for the defect's structures."]}}